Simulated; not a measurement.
{"formula": "Ca2AgN", "space_group": "R3m", "property": "electric field gradients and quadrupole couplings", "method": {"name": "r²SCAN", "program": "dft", "known_error": "In our tests on 74 crystals, 83 quadrupole couplings of various elements lay typically 10% from the measured ones, and within 25% four times in five, though small ones can be far off."}, "notes": ["The gradients are for atoms at rest. Vzz is the tensor's principal value of largest size. A coupling is the size of eQVzz/h, for the isotope's tabulated quadrupole moment Q (Stone, IAEA, INDC(NDS)-0833, 2021). A site's number counts its element's sites in the structure's order."], "caution": "Some of these results are doubtful; see the notes after them.", "values": {"sites": {"Ca1": {"Vzz_1e21_V_per_m2": 1.14, "asymmetry": 0.0, "isotope": "43Ca", "quadrupole_coupling_size_MHz": 1.13, "highest_NQR_line_MHz": 0.242}, "Ca2": {"Vzz_1e21_V_per_m2": 1.39, "asymmetry": 0.0, "isotope": "43Ca", "quadrupole_coupling_size_MHz": 1.37, "highest_NQR_line_MHz": 0.294}, "Ag": {"Vzz_1e21_V_per_m2": 9.85, "asymmetry": 0.0}, "N": {"Vzz_1e21_V_per_m2": 1.87, "asymmetry": 0.0, "Vzz_axis": "along c", "isotope": "14N", "quadrupole_coupling_size_MHz": 0.924, "highest_NQR_line_MHz": 0.693}}}, "structure": {"cell": {"a": 3.597, "c": 21.993}, "sites": [["Ca", "3a", 0, 0, 0], ["Ca", "3a", 0, 0, 0.2203], ["Ag", "3a", 0, 0, 0.4437], ["N", "3a", 0, 0, 0.6092]], "relaxed_in": "r²SCAN", "starting_structure": "a calculated one from the Alexandria database"}, "ground_state": {"method": "r²SCAN", "program": "dft", "energy_above_hull_meV_per_atom": 53, "magnetic_order": "none"}, "notes_on_the_results": {"notes": ["By Löwdin's projections, N's p orbital along the axis of Vzz holds 1.41 electrons, and the two across it 1.46 each on average. These counts move charge from anions to cations, so they compare only between sites with like neighbours, and to about 0.03 electron. In our tests an imbalance of under 0.2 electron followed the gradient poorly.", "At Ca1, Ca2 and Ag, a coarser mesh of k-points may change the gradient by up to a quarter, or by 0.04 × 10²¹ V/m² where it is small.", "The remaining notes are on the crystal's structure and ground state.", "The crystal lies 53 meV per atom above another structure of this formula, one built by analogy with a form of Ca₂AuN, in space group Cmcm.", "The ground state's bands, in r²SCAN, touch or overlap only slightly, and that functional can close a real gap."]}, "run_times": {"this_property": ["r²SCAN single point with electric field gradients, 2 runs (4 atoms): 15 s (6,125 k-points) and 40 s (16,000 k-points) on 16 vCPUs (Intel Xeon).", "r²SCAN single point (4 atoms, 2,700 k-points): 30 s on 4 vCPUs (Intel Xeon).", "Together these used 17 vCPU-minutes."]}}